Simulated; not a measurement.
{"formula": "GaPO4", "space_group": "P3_121", "property": "point defect", "of": {"defect": "F on O's site", "site": ["O", "6c", 0.1343, 0.7259, 0.7951]}, "method": {"name": "HSE06 supercell at one k-point, with the atoms held where r²SCAN left them after a search in PBEsol, and corrected for its size", "program": "VASP 6.6.1, with our DFT code for the band gap and the permittivities, and pydefect 0.10.1 for the correction", "known_error": "Twenty donors' levels were 0.13 eV from measured ones on average, but the eight deeper than 0.1 eV were 0.3 off and the worst 1.2."}, "notes": ["Charges from +1 to −1 were calculated, in a supercell of 72 atoms whose images lie 9.8 Å apart. There, at one mean-value k-point, away from Γ, VASP relaxed twelve defect structures with PBEsol, and then, with r²SCAN, the best at each charge that the defect held. A relaxation stops, often at its first step in the second functional, once it is predicted to gain under 4 meV more in the first or 8 meV in the second, and that gain is counted. One that runs out of steps may have up to 50 meV left. The size correction (after Kumagai and Oba) uses a static permittivity of 5.5 to 5.6 by axis. Of two sites it is on the one that is lowest at a charge of +1, by 0.51 eV in PBEsol. Its other charges were started only there, and on another site its levels may differ.", "Only the nearest neighbours are listed, so longer bonds may be left out.", "The remaining notes are on the crystal's structure and ground state.", "The gap in r²SCAN is typically 20 to 30% too narrow, by our tests."], "caution": "Some of these results are doubtful; see the notes after them.", "structure": {"cell": {"a": 4.904, "c": 11.082}, "sites": [["Ga", "3a", 0.4561, 0, "1/3"], ["P", "3b", 0.4559, 0, "5/6"], ["O", "6c", 0.0886, 0.6808, 0.2746], ["O", "6c", 0.1343, 0.7259, 0.7951]], "relaxed_in": "r²SCAN", "starting_structure": "a measured one from the Crystallography Open Database"}, "values": {"host_band_gap_eV": 6.68, "stable_charges": [1, -1], "transition_levels": [{"charges": "+1/-1", "above_valence_band_eV": 4.66, "below_conduction_band_eV": 2.02}]}, "ground_state": {"method": "r²SCAN", "program": "our DFT code", "energy_above_hull_meV_per_atom": 0, "magnetic_order": "none"}, "notes_on_the_results": {"notes": ["VASP then ran HSE06 on three of the defect's structures and on the perfect cell, with the atoms held. Those are the states that were stable in r²SCAN or might become so, and the hybrid hasn't tested any other charge. The valence-band top is the perfect cell's highest level, moved by r²SCAN's step from its k-point to the true top, and the gap of 6.7 eV is HSE06's by our DFT code.", "As the Fermi level rises through the gap, the defect's charge goes from +1 to −1. (+1/−1) lies 4.66 eV above the valence-band top and 2.02 eV below the conduction-band bottom. It takes more than one electron at once (negative U), and there the charge 0 lies 1.03 eV higher.", "Counting from the valence-band top, the study from r²SCAN's energies, in the same gap, has (+1/−1) at 4.52 eV.", "At a charge of +1, it has 1 P at 1.55 Å, where O had 1 P at 1.53 Å and 1 Ga at 1.83 Å (of which 1 Ga is now 3.06 Å away), and one Ga atom has moved 1.2 Å away from the defect's site. At a charge of −1, it has 2 Ga at 1.99 to 2.04 Å, where O had 1 P at 1.53 Å and 1 Ga at 1.83 Å (of which 1 P is now 2.74 Å away), and lies 1.5 Å off the site.", "HSE06 often makes so wide a gap too narrow, by a few tenths of an eV or, in the widest, by over 2 eV, so levels may lie further from one edge or both than is given, and one just inside the true gap may be missed."]}, "run_times": {"this_property": ["Our DFT code, r²SCAN single point (18 atoms, 50 k-points): 16 s on 4 vCPUs (Intel Xeon).", "Our DFT code, HSE06 single point with band energies (18 atoms, 36 k-points, bands at 1 k-point): 44 s on 16 vCPUs (AMD EPYC).", "Our DFT code, r²SCAN single point with band energies (18 atoms, 108 k-points, bands at 4 k-points): 16 s on 4 vCPUs (AMD EPYC).", "Our DFT code, r²SCAN DFPT Γ-point phonons, permittivity and Born charges with their ground state (18 atoms, 50 k-points, further k-points of its own for the field's response): 2.3 min on 4 vCPUs (Intel Xeon Platinum 8259CL).", "pydefect, finite-size charge corrections, 13 runs: 2 to 3 s each on 4 vCPUs, summing to 27 s.", "Its runs, timed or not, include those on the perfect crystal, and the semilocal search for the defect's structures."]}}